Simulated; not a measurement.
{"formula": "PrRu4P12", "space_group": "Im-3", "property": "relaxed structure and ground state", "method": {"name": "r²SCAN+rVV10", "program": "our DFT code", "in_general": "The crystal is relaxed with density functional theory in our DFT code, a plane-wave PAW code, using r²SCAN+rVV10, with spin. That is r²SCAN, a meta-GGA functional, with the nonlocal rVV10 term for dispersion forces. DFT starts from a learned potential's guess (PET-MAD or PET-OMat) where that lies near the starting structure, and from the starting structure too where the guess goes far. A few collinear magnetic orders are tried wherever a moment survives, and the relaxation keeps the starting symmetry unless such an order lowers it. All this is at 0 K, for perfectly ordered crystals, without zero-point energy, spin–orbit coupling or a Hubbard U.", "caveats": ["Holding 4f in the core leaves false steps in formation energy. Beyond La's own error against measurement, our sesquioxides in plain r²SCAN are bound too weakly by 0.4 eV for each Pr, 0.25 for Nd and 0.1 for Sm, and too strongly by up to 0.1 for Tb to Er and 0.2 for Tm.", "The steps are smaller in alloys. The energy above competing phases mostly cancels these steps. A frozen 4f shell overstates the lanthanides' contraction. In our r²SCAN tests against measured cells, insulators' volumes were typically 2% too large with Pr or Nd and 1 to 2% too small with Dy to Tm, against 0.5% too large with Y, La or Lu.", "Our PAW files hold the 4f electrons of Pr in the core, as those of a trivalent ion, so its 4f moments and levels are left out unless a method treats that shell by name."]}, "notes": ["Pr is calculated as trivalent, with its 4f electrons held in the core, so their moment and levels are left out. Its PAW file is pslibrary's, regenerated by Quantum ESPRESSO 7.5's atomic code with an added f projector that was set by agreement with VASP.", "Holding 4f in the core leaves false steps in formation energy. Beyond La's own error against measurement, our sesquioxides in plain r²SCAN are bound too weakly by 0.4 eV for each Pr, 0.25 for Nd and 0.1 for Sm, and too strongly by up to 0.1 for Tb to Er and 0.2 for Tm. Gd's and Lu's, with 4f in the valence, are 0.15 and 0.2 too weak on that scale. The steps are smaller in alloys. The energy above competing phases mostly cancels these steps. A frozen 4f shell overstates the lanthanides' contraction. In our r²SCAN tests against measured cells, insulators' volumes were typically 2% too large with Pr or Nd and 1 to 2% too small with Dy to Tm, against 0.5% too large with Y, La or Lu."], "values": {"volume_Å3_per_atom": 15.41, "density_g_per_cm3": 5.81, "formation_energy_eV_per_atom": -0.761, "band_gap_eV": 0.0, "magnetic_order_without_4f_moments": "none"}, "structure": {"cell": {"a": 8.062}, "sites": [["Pr", "2a", 0, 0, 0], ["Ru", "8c", 0.25, 0.25, 0.25], ["P", "24g", 0, 0.1437, 0.358]], "relaxed_in": "r²SCAN+rVV10", "starting_structure": "a calculated one from the Materials Project", "before_relaxation": {"space_group": "Im-3", "cell": {"a": 8.072}, "sites": [["Pr", "2a", 0, 0, 0], ["Ru", "8c", 0.25, 0.25, 0.25], ["P", "24g", 0, 0.1434, 0.3584]]}}, "notes_on_the_results": {"notes": ["Relaxed PrRu₄P₁₂: space group Im-3, 17 atoms in the primitive cell, 15.41 Å³ per atom, 5.81 g/cm³", "Neighbours: Pr has 12 P at 3.11 Å and 8 Ru at 3.49 Å. Ru has 6 P at 2.36 Å and 2 Pr at 3.49 Å [RuP₆ octahedron, angles 82 to 98°]. P has 2 P at 2.29 and 2.32 Å, 2 Ru at 2.36 Å and 1 Pr at 3.11 Å.", "Formation energy: −0.761 eV per atom, from double hcp Pr (space group P6_3/mmc), hcp Ru (space group P6_3/mmc) and black P (space group Cmce; measured enthalpies usually start from red P or else from white P, which lies higher).", "Magnetism: no moments survive from a start with parallel spins. Pr's 4f moment is left out, since its 4f electrons are held in the core.", "Band gap (r²SCAN+rVV10): none, so it is a metal. The density of states at the Fermi level, averaged over about 0.1 eV, is 0.25 per eV per atom."]}, "run_times": {"this_calculation": ["The learned potential PET-OMat, first guess at the structure, which DFT may not use (17 atoms): 8 s on 4 vCPUs (AMD EPYC).", "Our DFT code, r²SCAN+rVV10 single point, 3 runs (17 atoms): from 10 s (32 k-points, spin-polarised) to 15 s (5×5×5 k-mesh, spin-polarised, light settings) on 4 vCPUs, summing to 37 s.", "Our DFT code, r²SCAN+rVV10 single point (17 atoms, 7×7×7 k-mesh): 5 s on 16 vCPUs (AMD EPYC).", "Our DFT code, r²SCAN+rVV10 relaxation (17 atoms, 6×6×6 k-mesh, 5 steps): 6 s on 16 vCPUs (AMD EPYC).", "Our DFT code, r²SCAN+rVV10 single point with band energies (17 atoms, 6×6×6 k-mesh, bands at 57 k-points): 6 s on 16 vCPUs (AMD EPYC).", "Together these used 7.5 vCPU-minutes."]}}